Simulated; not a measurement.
{"material": "amorphous W₅₄Ta₃₈Ir₈", "nominal_atomic_percent": {"Ir": 8.0, "Ta": 38.0, "W": 54.0}, "how_its_cells_were_made": "The learned potential PET-MAD-S 1.6 cooled 6 melts of about 100 atoms (starting temperature 3200 to 3600 K) at 25 to 85 K/ps, with its pressure corrected to DFT's, to 45% of their starting temperature, and then to 300 K in a few ps. VASP, in r²SCAN at one k-point, without spin, then relaxed each glass's atoms and volume at 0 K. So fast a quench leaves more disorder than a real glass has, and the composition may really crystallise or unmix.", "cell": "Number 6 of 6. One cell's values scatter about the glass's.", "atoms_in_the_cell": {"Ir": 8, "Ta": 38, "W": 54}, "structure": {"method": "A learned potential's quench, relaxed in r²SCAN by VASP.", "cubic_cell_side_angstrom": 11.966, "positions_angstrom": {"Ir": [[0.21, 0.45, 10.18], [0.38, 11.96, 1.08], [1.52, 7.65, 10.25], [9.58, 10.92, 7.12], [3.69, 2.68, 11.72], [2.91, 10.76, 5.91], [10.64, 9.64, 0.96], [7.58, 10.38, 9.25]], "Ta": [[1.36, 1.52, 5.77], [8.46, 1.04, 9.51], [11.25, 1.02, 7.77], [11.46, 6.95, 3.43], [6.76, 7.69, 8.78], [1.09, 11.5, 3.69], [4.16, 1.21, 6.89], [3.16, 4.35, 2.13], [10.06, 10.77, 10.44], [4.88, 0.6, 9.52], [0.93, 9.97, 11.46], [4.29, 3.91, 9.19], [10.1, 3.41, 0.88], [2.11, 8.47, 7.71], [8.12, 11.12, 4.61], [4.13, 8.17, 5.48], [2.13, 11.54, 8.39], [7.49, 6.62, 2.19], [11.49, 6.62, 8.31], [6.43, 6.46, 5.48], [3.23, 10.98, 1.31], [4.22, 7.04, 9.99], [9.46, 8.65, 8.69], [6.12, 2.93, 10.99], [5.36, 3.89, 6.34], [3.16, 8.03, 0.64], [6.75, 5.04, 8.53], [2.01, 2.36, 9.16], [0.22, 3.89, 7.41], [5.33, 2.17, 1.99], [11.54, 2.02, 2.86], [2.45, 5.09, 11.47], [7.55, 9.13, 6.51], [10.71, 9.73, 3.98], [4.76, 9.98, 7.96], [5.82, 8.97, 1.25], [8.46, 2.14, 3.43], [0.95, 4.25, 4.39]], "W": [[1.44, 6.39, 6.06], [8.28, 8.42, 11.54], [1.05, 9.34, 2.17], [5.72, 9.46, 10.67], [9.52, 11.84, 2.24], [8.0, 4.16, 5.65], [0.29, 10.7, 6.36], [8.74, 6.54, 7.14], [10.9, 8.03, 10.8], [2.07, 5.55, 8.78], [7.51, 4.09, 1.27], [4.25, 6.28, 7.4], [0.85, 2.64, 0.12], [2.54, 0.5, 11.22], [3.28, 9.9, 10.31], [3.85, 0.32, 3.85], [9.45, 3.73, 7.84], [8.88, 7.48, 4.47], [11.13, 2.95, 9.88], [10.66, 5.56, 5.74], [8.68, 1.46, 6.37], [11.02, 8.28, 6.24], [9.84, 4.66, 3.31], [3.72, 2.81, 4.39], [6.34, 11.54, 2.56], [5.45, 10.85, 5.31], [6.11, 4.3, 3.55], [9.18, 6.1, 9.82], [2.3, 1.76, 2.28], [10.64, 2.91, 5.35], [6.45, 8.8, 3.85], [4.76, 6.83, 2.82], [11.75, 5.27, 10.91], [6.28, 1.61, 5.03], [7.88, 10.99, 0.06], [8.66, 3.64, 10.53], [5.42, 11.92, 0.07], [5.08, 5.22, 0.62], [1.38, 8.81, 4.81], [2.74, 3.83, 6.78], [11.94, 9.77, 8.77], [10.64, 0.38, 4.86], [2.16, 6.84, 3.17], [9.72, 6.07, 0.65], [3.72, 9.52, 3.31], [10.19, 1.06, 11.8], [0.5, 7.21, 0.78], [7.76, 1.54, 0.69], [6.96, 6.17, 11.21], [8.5, 9.24, 2.29], [3.72, 5.41, 4.81], [6.84, 11.85, 7.31], [6.76, 2.45, 8.08], [0.36, 4.74, 1.75]]}}, "density": {"method": "The volume that VASP's r²SCAN gave after the learned potential's quench.", "known_error": "Against 31 measured amorphous metals it was 3% high on average, and its root-mean-square error in a change was 9%.", "g_per_cm3": 17.8}, "resistivity": {"method": "Calculated by the Kubo–Greenwood formula, in r²SCAN without spin, by our plane-wave PAW DFT code, at 500 eV on a shifted 3×3×3 mesh. The formula's delta function is broadened to a half-width of 0.1 eV at 1/e of its height. The conductivity is averaged over the axes. The structure is VASP's relaxed one, with no thermal motion, so the temperature enters only by the Fermi function. Spin–orbit coupling, localisation beyond the cell, and a real sample's impurities, voids and surfaces are left out.", "known_error": "It narrowly missed our bar on 93 measured amorphous metals with under 40% of Mn, Fe and Co. It was about 10% low on average, and the root-mean-square error of the logarithm was 26% (32% among films), against 53% for one constant. By a split made afterwards, the 71 that are based on transition metals give 21% against 28%, with 83% of clearly different pairs in the right order, where our bar is 85%. All ten that measure over 300 µΩ cm came out at 0.4 to 0.7 of that. Only one of the 93 held nitrogen, and none was a boride or phosphide of an early transition metal.", "cautions": ["Some of these results are doubtful; see the notes after them."], "at_300_k_microohm_cm": 160.0, "at_other_broadenings_microohm_cm": {"0.05 eV": 186.0, "0.2 eV": 146.0, "0.4 eV": 138.0}, "notes_on_the_results": {"cautions": ["In this cell, Bragg reflections are stronger than in most of our glasses, and such partial order can lower the resistivity.", "In this cell, the program found no broadening at which the conductivity is level at 300 K.", "Among the checked alloys that were calculated at 100 to 200 µΩ cm, one constant did as well as this method (22%), so a small difference from another such alloy may not be real."]}}, "density_of_states": {"method": "Our sums over the same levels, in r²SCAN without spin, by our plane-wave PAW DFT code, each broadened by exp(−x²/s²) with s = 0.15 eV, and counting both spins.", "known_error": "It wasn't checked against measurements. A measured Sommerfeld coefficient is larger than the bare one, by the electrons' coupling to vibrations and spins.", "at_the_fermi_level_per_ev_and_atom": 0.7}, "run_times": ["r²SCAN ground state and Kubo–Greenwood sums in our DFT code (100 atoms): 350 s on 16 vCPUs (AMD EPYC)."]}